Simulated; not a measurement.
{"formula": "Rb3Tl2I5", "space_group": "C2/m", "property": "doping limits", "method": {"name": "r²SCAN+rVV10 supercells of the charged native defects, at one k-point, corrected for their size, and set against HSE06's band edges", "program": "VASP 6.6.1, with our DFT code for the band edges and the permittivity, and pydefect 0.10.1 for the correction", "known_error": "Where two crystals' limits differed by 0.75 eV or more, the one with the lower value had reached the higher measured carrier density in 26 of 26 p-type pairs, mostly against three oxides, and 36 of 47 n-type ones, and in wide gaps the limits can be too hopeful by 0.7 eV or more."}, "notes": ["The limits are from vacancies of Rb, Tl and I; interstitial Rb, Tl and I; the antisites I on Rb, I on Tl, Rb on I, Tl on I and Tl on Rb. Net charges are in brackets, with any spin. With its electrons paired, each is taken at its usual charges, or, if it has none, at growing charges of both signs, up to one that is too great for it, and beyond 4 only as far as its ions' full charges lead. Unpaired electrons are tried where one of those states has a level for them. A listed state needn't be the defect's stable one anywhere in the gap, and at a high charge may include carriers that the host traps beside it. The supercell has 50 atoms, and its images lie 12.4 Å apart. There, at one mean-value k-point, away from Γ, VASP relaxed 109 defect structures with PBEsol, and then, with r²SCAN+rVV10, each defect's best at each charge that it held. A relaxation stops, often at its first step in the second functional, once it is predicted to gain under 4 meV more in the first or 8 meV in the second, and that gain is counted. One that runs out of steps may have up to 50 meV left. The size correction (after Kumagai and Oba) uses a static permittivity of 6.9 to 8.9 by axis.", "A limit is the Fermi level at which the first of these native defects costs nothing, and says nothing of whether a dopant dissolves or is shallow. The growth may be as rich in I as the element is at 0 K, and isn't limited by the hot gas.", "The remaining notes are on the crystal's structure and ground state.", "Without spin–orbit coupling, the gap in r²SCAN+rVV10 of a halide of Tl or Pb is typically about 10% too narrow.", "With spin–orbit coupling a gap in r²SCAN+rVV10 is usually too narrow, so it needn't be nearer the real one than the gap without."], "caution": "Some of these results are doubtful; see the notes after them.", "structure": {"cell": {"a": 16.777, "b": 5.072, "c": 12.377, "beta": 119.38}, "sites": [["Rb", "2a", 0, 0, 0], ["Rb", "4i", 0.2038, 0, 0.7958], ["Tl", "4i", 0.4021, 0, 0.5961], ["I", "2c", 0, 0, 0.5], ["I", "4i", 0.1962, 0, 0.3111], ["I", "4i", 0.402, 0, 0.1075]], "relaxed_in": "r²SCAN+rVV10", "starting_structure": "a calculated one from the Alexandria database"}, "values": {"host_band_gap_eV": 3.81, "p_type_limit_above_valence_band_eV": 0.2, "n_type_limit_below_conduction_band_eV": 1.07, "growth_for_these_limits": "the best for each doping", "are_only_lower_bounds": true}, "ground_state": {"method": "r²SCAN+rVV10", "program": "our DFT code", "energy_above_hull_meV_per_atom": 13, "magnetic_order": "none"}, "notes_on_the_results": {"notes": ["Aligned by the mean electrostatic potential, HSE06's valence-band top lies 0.22 eV below r²SCAN+rVV10's, and its conduction-band bottom 0.19 eV above r²SCAN+rVV10's, whose gap is 3.40 eV with the supercell's settings. These values leave out spin–orbit coupling, which narrows the ground state's gap by 0.44 eV. The chemical potentials are bounded by the crystal's competing phases, calculated in our DFT code with r²SCAN+rVV10 at 0 K. Any lower form of its own formula is ignored. These energies put the crystal 13 meV per atom above its competing phases of other formulas, which is within the functional's error, so it is taken as level with them, which narrows the chemical potentials' range or fixes them.", "p-type limit: 0.20 eV, counted from the valence-band top into the gap. With the Fermi level there, Tl on Rb (2+) costs nothing. This is with chemical potentials, counted from the elements at 0 K, of −3.32 eV for Rb, −1.35 eV for Tl and −0.10 eV for I, in equilibrium with solid RbI from the Materials Project, solid TlI from the Materials Project and solid RbI₃ from the Materials Project.", "In that growth, with the Fermi level at the valence-band top, the formation energies, in the order in which the donors would pin it, are −0.40 eV for Tl on Rb (2+), 0.19 eV for interstitial I (+), 0.49 eV for interstitial I (2+, spin 1/2), 0.25 eV for the I vacancy (+), 0.66 eV for Tl on I (2+), 1.17 eV for Tl on I (3+, spin 1/2), 0.79 eV for interstitial Tl (2+, spin 1/2), 1.19 eV for interstitial Tl (3+), 1.66 eV for Tl on I (4+), 0.42 eV for interstitial Tl (+), 2.14 eV for Rb on I (4+), 2.70 eV for Rb on I (5+, spin 1/2), 1.65 eV for Rb on I (3+, spin 1/2), 1.15 eV for Rb on I (2+), 1.02 eV for interstitial Rb (+), 2.87 eV for Tl on I (+, spin 1/2) and 3.66 eV for Rb on I (+, spin 1/2). Where a defect costs more at a greater charge, by these energies it never takes that charge with the Fermi level in the gap. Tl on Rb (2+) has 5 I at 3.37 to 3.57 Å, where Rb had 6 I at 3.58 to 3.65 Å (of which 1 I is now 4.18 Å away).", "n-type limit: 1.07 eV, counted from the conduction-band bottom into the gap. With the Fermi level there, the Rb vacancy (−) costs nothing. This is with chemical potentials, counted from the elements at 0 K, of −1.97 eV for Rb, 0.00 eV for Tl and −1.45 eV for I, in equilibrium with elemental Tl, solid RbI from the Materials Project and solid TlI from the Materials Project.", "In that growth, with the Fermi level at the conduction-band bottom, the formation energies, in the order in which the acceptors would pin it, are −1.07 eV for the Rb vacancy (−), −1.05 eV for the Tl vacancy (−), −1.38 eV for I on Rb (2−), −1.18 eV for I on Tl (2−), 0.37 eV for interstitial I (−), 1.29 eV for Tl on I (3−, spin 1/2), 0.90 eV for Tl on I (2−, spin 1), 2.02 eV for Tl on I (4−), 0.96 eV for I on Tl (−, spin 1/2), 0.96 eV for I on Rb (−, spin 1/2), 1.02 eV for the I vacancy (−) and 1.13 eV for Tl on I (−, spin 3/2). Where a defect costs more at a greater charge, by these energies it never takes that charge with the Fermi level in the gap. For I on Rb (4−), Rb on I (2−), Rb on I (4−) and a lower form of Tl on I (4−) there is only a rough estimate from PBEsol, by which each would pin the Fermi level later. Around the Rb vacancy (−), its 6 nearest I (at first 3.58 to 3.65 Å away) move by up to 0.2 Å outwards.", "HSE06 often falls short in a gap this wide. DD-RSH-CAM, a hybrid whose exact exchange follows the crystal's screening in r²SCAN, puts the band edges 4.8 eV apart, by our DFT code and without spin–orbit coupling. With its edges in place of HSE06's, the same defects would give an n-type limit of 1.52 eV. In our tests on four oxides and nitrides, published n-type limits lay within about 0.2 eV of DD-RSH-CAM's, and three p-type ones between the two hybrids'.", "I on Rb (2+), I on Rb (+), I on Tl (2+), I on Tl (+) and Tl on Rb (+) are left out, since each doesn't hold that charge here, and takes electrons from the valence band or from distant atoms. I on Tl (4−) is left out, since it doesn't hold that charge here, and gives electrons to the conduction band or to distant atoms. Whether a defect holds a charge was tested only in PBEsol or r²SCAN, so a state that is left out might be held with the Fermi level between r²SCAN's band edge and HSE06's. The p-type limit lies beyond r²SCAN's own band edge, so such a state could pin the Fermi level sooner. A hole or an electron in a wide orbital that is made of a band's own states is taken to move with that band's edge from r²SCAN to HSE06. The formation energies above include that change, which is 0.22 eV for interstitial I (2+, spin 1/2), 0.44 eV for interstitial Tl (3+), 0.22 eV for interstitial Tl (2+, spin 1/2), 0.44 eV for Rb on I (4+), 0.22 eV for Rb on I (3+, spin 1/2), 0.22 eV for Rb on I (5+, spin 1/2), 0.44 eV for Tl on I (4+) and 0.22 eV for Tl on I (3+, spin 1/2).", "A self-trapped hole in the perfect crystal, which isn't counted here, costs nothing with the Fermi level 0.43 eV above the valence-band top, so by this method it pins the Fermi level there first."]}, "run_times": {"this_property": ["Our DFT code, r²SCAN single point, 2 runs (10 atoms): 10 s (20 k-points) and 22 s (108 k-points) on 4 vCPUs (Intel Xeon).", "Our DFT code, r²SCAN single point with band energies (10 atoms, 20 k-points, bands at 62 k-points): 12 s on 16 vCPUs (Intel Xeon).", "Our DFT code, r²SCAN single point with band energies, 2 runs (10 atoms): 16 s (54 k-points, bands at 4 k-points) and 44 s (20 k-points, bands at 44 k-points) on 4 vCPUs (Intel Xeon).", "Our DFT code, HSE06 single point with band energies (10 atoms, 16 k-points, bands at 4 k-points): 77 s on 16 vCPUs (AMD EPYC).", "Our DFT code, r²SCAN DFPT Γ-point phonons, permittivity and Born charges with their ground state (10 atoms, 20 k-points, further k-points of its own for the field's response): 71 s on 16 vCPUs (Intel Xeon).", "pydefect, finite-size charge corrections, 142 runs: 2 to 5 s each on 4 vCPUs, summing to 5.9 min.", "Our DFT code, r²SCAN DFPT permittivity and Born charges with their ground state (10 atoms, 20 k-points, further k-points of its own for the field's response): 24 s on 16 vCPUs (Intel Xeon).", "Our DFT code, RPA@r²SCAN dielectric matrix at one q-point with its ground state (10 atoms, 3 k-points, 1,914 empty bands, 150 eV screening cutoff): 36 s on 16 vCPUs (AMD EPYC).", "Our DFT code, DD-RSH-CAM single point (10 atoms, 16 k-points): 50 s on 16 vCPUs (AMD EPYC).", "Our DFT code, DD-RSH-CAM's screened stand-in single point with band energies (10 atoms, 16 k-points, bands at 4 k-points): 2.9 min on 16 vCPUs (Intel Xeon).", "Its runs, timed or not, include those on the perfect crystal, and any on an element, but not those behind its hull of competing phases."]}}